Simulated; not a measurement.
{"formula": "HgCd2Se3", "space_group": "Cc", "property": "point defect", "of": {"defect": "F on Se's site", "site": ["Se", "4a", 0.3732, 0.4159, 0.1234]}, "method": {"name": "HSE06 supercell at one k-point, with the atoms held where r²SCAN+rVV10 left them after a search in PBEsol, and corrected for its size", "program": "VASP 6.6.1, with our DFT code for the band gap and the permittivities, and pydefect 0.10.1 for the correction", "known_error": "Twenty donors' levels were 0.13 eV from measured ones on average, but the eight deeper than 0.1 eV were 0.3 off and the worst 1.2."}, "notes": ["Only the nearest neighbours are listed, so longer bonds may be left out.", "A shallow level's depth isn't the hybrid's own, since the model takes its mass and permittivity from the study in r²SCAN.", "The remaining notes are on the crystal's structure and ground state.", "With spin–orbit coupling a gap in r²SCAN+rVV10 is usually too narrow, so it needn't be nearer the real one than the gap without."], "caution": "Some of these results are doubtful; see the notes after them.", "structure": {"cell": {"a": 7.488, "b": 12.97, "c": 7.495, "beta": 109.52}, "sites": [["Hg", "4a", 0, 0.0839, 0], ["Cd", "4a", 0.0005, 0.25, 0.5007], ["Cd", "4a", 0.4986, 0.083, 0.5007], ["Se", "4a", 0.3732, 0.4159, 0.1234], ["Se", "4a", 0.3744, 0.2486, 0.627], ["Se", "4a", 0.3773, 0.0836, 0.127]], "relaxed_in": "r²SCAN+rVV10", "starting_structure": "a calculated one from the Alexandria database"}, "values": {"host_band_gap_eV": 0.94, "stable_charges": [1, 0], "transition_levels": [{"charges": "+1/0", "above_valence_band_eV": 0.94, "below_conduction_band_eV": 0.0, "kind": "shallow donor"}]}, "ground_state": {"method": "r²SCAN+rVV10", "program": "our DFT code", "energy_above_hull_meV_per_atom": 12, "magnetic_order": "none"}, "notes_on_the_results": {"notes": ["Charges from +1 to −1 were calculated, in a supercell of 48 atoms whose images lie 11.4 Å apart. There, at one mean-value k-point, away from Γ, VASP relaxed twelve defect structures with PBEsol, and then, with r²SCAN+rVV10, the best at each charge that the defect held. A relaxation stops, often at its first step in the second functional, once it is predicted to gain under 4 meV more in the first or 8 meV in the second, and that gain is counted. One that runs out of steps may have up to 50 meV left. The size correction (after Kumagai and Oba) uses a static permittivity of 12.6 to 13.7 by axis, from our DFT code's perturbation theory with r²SCAN. That functional gives this crystal a direct gap of only 0.48 eV, so the permittivity is a rough one, from a coarse k-mesh that avoids the points of high symmetry. Of three sites it is on the one that is lowest at a charge of +1, by 0.13 and 0.14 eV in PBEsol. Its other charges were started only there, and on another site its levels may differ.", "VASP then ran HSE06 on three of the defect's structures and on the perfect cell, with the atoms held. Those are the states that were stable in r²SCAN or might become so, and the hybrid hasn't tested any other charge. The valence-band top is the perfect cell's highest level, moved by r²SCAN's step from its k-point to the true top, and the gap of 0.9 eV is HSE06's by our DFT code. These values leave out spin–orbit coupling, which narrows the ground state's gap by 0.10 eV.", "As the Fermi level rises through the gap, the defect's charge goes from +1 to 0. (+1/0) is shallow: no deeper state of its electron was found, and a hydrogen-like model with a calculated band mass of 0.076 free-electron masses binds it by under 0.01 eV. No negative state was found to be stable in the gap (though the crossing (+1/−1) lies only 0.41 eV inside the conduction band).", "Counting from the valence-band top, the study from r²SCAN+rVV10's energies, in the same gap, has (+1/0) shallow, under 0.01 eV from the conduction-band bottom by a hydrogen-like model.", "At a charge of +1, it has 2 Cd at 2.20 Å, where Se had 2 Cd at 2.64 Å and 2 Hg at 2.66 Å (of which 2 Hg are now 3.52 to 3.67 Å away), and lies 0.6 Å off the site.", "In HSE06 some of the charge is in a band at a charge of 0, so that state is left out.", "These further numbers aren't settled. A state at a charge of 0 isn't counted, since some of the charge is in a band. If it is counted, then by HSE06's own states, at +1, 0 and −1, (+1/0) lies 0.84 eV inside the conduction band. The energy of so spread an electron depends on the cell. At its one k-point, the perfect crystal's lowest empty level lies 1.11 eV above the conduction-band bottom, and the electron gains up to 0.10 eV by exchange with itself.", "The remaining notes are on the crystal's structure and ground state.", "In r²SCAN+rVV10, a gap as narrow as this crystal's is often half the real one, or less."]}, "run_times": {"this_property": ["Our DFT code, r²SCAN single point, 2 runs (12 atoms): 16 s (3×3×3 k-mesh) and 46 s (5×5×5 k-mesh) on 4 vCPUs (AMD EPYC).", "Our DFT code, r²SCAN single point with band energies (12 atoms, 84 k-points, bands at 136 k-points): 34 s on 16 vCPUs (AMD EPYC).", "Our DFT code, r²SCAN single point with band energies, 2 runs (12 atoms): 28 s (63 k-points, bands at 4 k-points) and 34 s (84 k-points, bands at 5 k-points) on 4 vCPUs (AMD EPYC).", "Our DFT code, HSE06 single point (12 atoms, 60 k-points): 2.1 min on 32 vCPUs (AMD EPYC).", "Our DFT code, r²SCAN DFPT permittivity and Born charges with their ground state (12 atoms, 3×3×3 k-mesh): 4.6 min on 16 vCPUs (AMD EPYC).", "Our DFT code, r²SCAN DFPT Γ-point phonons with their ground state (12 atoms, 3×3×3 k-mesh): 34 min on 16 vCPUs (AMD EPYC).", "pydefect, finite-size charge corrections, 13 runs: 2 to 3 s each on 4 vCPUs, summing to 28 s.", "Its runs, timed or not, include those on the perfect crystal, and the semilocal search for the defect's structures."]}}